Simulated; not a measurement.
{"formula": "La2CuAgAs2O2", "space_group": "P-4m2", "property": "relaxed structure and formation energy", "method": {"name": "r²SCAN", "program": "dft", "known_error": "On compounds other than oxides and halides in our tests, it missed measured formation enthalpies by 0.06 eV per atom and volumes by 1.6% on average. Its competing phases and elements may have used any of our builds. Put on one zero, their energies agreed within 0.13 meV per atom in nine of ten, but about one magnetic run in fifty ended in another state."}, "notes": ["A learned potential took the relaxation's first steps, and DFT finished it. No distortion of lower symmetry was looked for, except any that an order of spins or orbitals brings, so the crystal may be unstable against one.", "The hull is built from a list of measured and predicted phases of these elements, in the same method. Most of those were relaxed by a learned potential and then loosely by DFT, which in a few left the potential's cell as it was.", "In our tests the cohesive energies of 22 transition metals missed by 0.4 eV per atom on average, and a compound carries its elements' errors in proportion.", "The states at the Fermi level are averaged over about 0.1 eV.", "A label such as O1 counts that element's sites, in the structure's order.", "Our list of phases has no other structure of this formula, so none was compared.", "r²SCAN binds monovalent Cu in oxides too weakly against divalent Cu and the metal, by about 0.1 eV for each Cu atom in our test against measurement. So it makes Cu₂O unstable against CuO and Cu, though the real one is stable."], "structure": {"cell": {"a": 4.149, "c": 8.79}, "sites": [["La", "2g", 0, 0.5, 0.3646], ["Cu", "1a", 0, 0, 0], ["Ag", "1b", 0.5, 0.5, 0], ["As", "2g", 0, 0.5, 0.8331], ["O", "1c", 0.5, 0.5, 0.5], ["O", "1d", 0, 0, 0.5]], "relaxed_in": "r²SCAN", "before_relaxation": {"source": "a calculated one from the Open Quantum Materials Database", "space_group": "P-4m2", "cell": {"a": 4.171, "c": 8.584}, "sites": [["La", "2g", 0, 0.5, 0.3634], ["Cu", "1a", 0, 0, 0], ["Ag", "1b", 0.5, 0.5, 0], ["As", "2g", 0, 0.5, 0.8288], ["O", "1c", 0.5, 0.5, 0.5], ["O", "1d", 0, 0, 0.5]]}}, "values": {"formation_energy_eV_per_atom": -1.856, "energy_above_hull_meV_per_atom": 62, "cohesive_energy_eV_per_atom": 5.11, "band_gap_eV": 0.0, "states_at_fermi_level_per_eV_per_atom": 0.49, "unenhanced_sommerfeld_coefficient_mJ_per_K2_per_mol_of_atoms": 1.15, "density_g_per_cm3": 6.92, "volume_Å3_per_atom": 18.92, "magnetic_order": "none", "dimensions_of_bonding": 3, "is_polar": false, "nearest_neighbours_Å": {"La–O": 2.39, "Ag–As": 2.54, "Cu–As": 2.54}, "neighbours": {"La": "4 O at 2.39 Å and 4 As at 3.41 Å [1 more As at 4.12 Å]", "Cu": "4 As at 2.54 Å and 4 Ag at 2.93 Å [CuAs₄ tetrahedron]", "Ag": "4 As at 2.54 Å and 4 Cu at 2.93 Å [AgAs₄ tetrahedron]", "As": "2 Cu at 2.54 Å, 2 Ag at 2.54 Å and 4 La at 3.41 Å", "O1": "4 La at 2.39 Å", "O2": "4 La at 2.39 Å"}, "shortest_distances_of_other_pairs_Å": {"La–La": 3.78, "La–Cu": 3.82, "La–Ag": 3.82}, "lowest_mixture_of_other_formulas": [{"formula": "LaCuAsO", "space_group": "P4/nmm", "share_of_atoms": 0.5, "formation_energy_eV_per_atom": -1.935, "structure_is_from": "OQMD"}, {"formula": "LaAsO", "space_group": "Cmcm", "share_of_atoms": 0.375, "formation_energy_eV_per_atom": -2.534, "structure_is_from": "Alexandria"}, {"formula": "Ag", "share_of_atoms": 0.125}], "energy_above_that_mixture_meV_per_atom": 62}, "notes_on_the_results": {"notes": ["Through its 4 As and 4 O, La shares faces with 4 La, edges with 4 La, 2 Cu and 2 Ag, and corners with 4 La, 4 Cu and 4 Ag. Through its 4 As, Cu shares edges with 4 La and 4 Ag, and corners with 8 La and 4 Cu (Cu–As–Cu 109°). Through its 4 As, Ag shares edges with 4 La and 4 Cu, and corners with 8 La and 4 Ag (Ag–As–Ag 109°).", "The formation energy is relative to double hcp La, fcc Cu, fcc Ag, black As (not its usual form) and O₂ molecules.", "No lower state came from starting with parallel or opposed spins."]}, "run_times": {"relaxation_and_ground_state": ["The learned potential PET-MAD, first guess at the structure, which DFT may not use (8 atoms): 11 s on 4 vCPUs (AMD EPYC).", "r²SCAN single point, 10 runs: from 10 s (8 atoms, 216 k-points, light settings) to 38 s (16 atoms, 100 k-points, spin-polarised, light settings) on 4 vCPUs (AMD EPYC), summing to 3.4 min.", "r²SCAN single point, 2 runs (16 atoms, 108 k-points, spin-polarised, light settings): 13 to 18 s each on 16 vCPUs (AMD EPYC).", "r²SCAN relaxation (8 atoms, 256 k-points, 7 steps): 30 s on 4 vCPUs (AMD EPYC).", "r²SCAN single point with band energies (8 atoms, 294 k-points, bands at 148 k-points): 22 s on 4 vCPUs (AMD EPYC).", "Together these used 26 vCPU-minutes."]}}